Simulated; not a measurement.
{"formula": "ZrRhPdAl", "space_group": "I-4m2", "property": "optical response and colour of a metal", "method": {"name": "r²SCAN", "program": "dft", "known_error": "In our tests on 21 metals, its reflectance near 633 nm missed the measured one by 4 percentage points in the median, but by 19 to 28 in copper, TiN and AuAl₂, and in an earlier test by 38 in VN."}, "notes": ["The spectrum is that of independent particles, without local fields or spin–orbit coupling. The free electrons' damping isn't calculated, but taken as 0.1 eV. The transitions between bands are smeared by 0.1 eV, and their lifetimes, which would smooth peaks and dips, are left out.", "A reflectance is a flat surface's at normal incidence, and the colour is that of its mirror reflection in daylight. They and ε are means over polarisations. The film is free-standing and has that mean ε, and the sunlight is AM1.5G. The sphere is far smaller than the wavelength, and a value for a range is a mean over photon energy.", "The lowest plasmon is taken as the first energy at which ε₁ rises through zero with an ε₂ under 2, or under 5 if that zero is sharp. The strongest peak of energy loss can lie far higher. Over 8 eV ε₁ often grazes zero, so the plasmon can be many eV wide, and another zero could have counted. Its energy hasn't been tested against measurement."], "structure": {"cell": {"a": 4.175, "c": 7.333}, "sites": [["Zr", "2a", 0, 0, 0], ["Rh", "2c", 0, 0.5, 0.25], ["Pd", "2d", 0, 0.5, 0.75], ["Al", "2b", 0, 0, 0.5]], "relaxed_in": "r²SCAN", "starting_structure": "a calculated one from the Alexandria database"}, "values": {"unscreened_plasma_energy_of_free_electrons_eV": 2.14, "least_unscreened_plasma_energy_over_polarisations_eV": 1.8, "polarisation_of_plasmon_and_onset": "along c", "lowest_plasmon_eV": 15.64, "interband_onset_eV": null, "reflectance_percent": {"450 nm": 47, "550 nm": 53, "633 nm": 51, "650 nm": 51}, "permittivity_at_633_nm": {"ε1": 8.0, "ε2": 22}, "interband_ε2": {"0.5 eV": 50, "0.75 eV": 28, "1 eV": 28, "1.25 eV": 27, "1.5 eV": 26, "2 eV": 22, "3 eV": 16, "5 eV": 12}, "colour_CIELAB": {"L*": 77, "a*": -2, "b*": 5, "C*": 5}, "sunlight_absorbed_by_an_opaque_piece_percent": 47, "daylight_through_a_10_nm_film_percent": 20, "width_of_hyperbolic_range_eV": 0.0, "absorption_of_a_small_sphere_in_water_um2_per_um3": {"400 to 700 nm": 12, "700 to 1350 nm": 4.1}, "mean_interband_ε2_from_800_to_2500_nm": 29}, "ground_state": {"method": "r²SCAN", "program": "dft", "energy_above_hull_meV_per_atom": 58, "magnetic_order": "none"}, "notes_on_the_results": {"notes": ["The free electrons' plasma energy is 2.14 eV (1.8 across c and 2.7 along c). The plasmon is given for light polarised along c, where the crystal conducts best. That polarisation's ε₁ first rises through zero at 0.19 eV, but with an ε₂ of 209 that is too damped to count as a plasmon. The lowest zero that is sharp, or has little loss, is the plasmon at 15.64 eV.", "For light polarised along c, the ε₂ of the transitions between bands is already over 1 at 0.3 eV, the lowest energy that is looked at, so no onset is given. A clear window, in which it stays under 1 just above the plasmon, is looked for only where the plasmon lies under 5 eV.", "The absorption of a small sphere of it in water has no strong, clear peak between 0.5 and 5 eV, but rises to 43 μm² per μm³ by 5 eV. The sphere's plasmon needs ε₁ near −3.5 and a small ε₂.", "From 3.41 eV to 4.26 eV, ε₁ is negative for one polarisation and positive for another, and that is the widest of several such stretches. But to count as hyperbolic it has to be larger in size than ε₂ in both, and no such range is 0.05 eV wide. Within that stretch it comes nearest at 4.00 eV, where ε is 1.5 + 13i across c and −2.7 + 13i along c."]}, "run_times": {"this_property": ["r²SCAN single point with independent-particle optics (4 atoms, 972 k-points, 486-point k-mesh for the optics, 61 bands, k·p interpolation between the k-points): 20 s on 4 vCPUs (AMD EPYC)."]}}